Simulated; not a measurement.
{"formula": "BiIn3S6", "space_group": "P2_1/m", "property": "Raman spectrum", "method": {"name": "harmonic modes at Γ, from force constants by displacements in r²SCAN+rVV10, and Born charges and Raman tensors by perturbation theory in r²SCAN, with Placzek's formula for a powder's areas at 532 nm and 300 K, off resonance", "program": "The DFT code, with our own scripts for the modes, their symmetries and their areas", "known_error": "In our tests on 40 insulators, half of 110 measured Raman lines were met within 1.4%, and nine in ten within 7%; the line of largest area was the one that is measured strongest in 8 of 10 crystals (whose spectra we took from memory), and no efficiency was set against a measured one."}, "notes": ["Strongest means of largest area. Widths aren't calculated, and a narrow line may stand taller.", "Only a few kinds of bond are examined in naming a mode's motion, so it may also stretch others.", "The vibrations are calculated without spin–orbit coupling, which can shift them with such heavy atoms.", "The remaining notes are on the crystal's structure and ground state.", "Without spin–orbit coupling, the gap in r²SCAN+rVV10 of a compound of Pb, Bi or Po can be far wider than the real one, as it is in PbTe and Bi₂Te₃.", "With spin–orbit coupling a gap in r²SCAN+rVV10 is usually too narrow, so it needn't be nearer the real one than the gap without."], "caution": "Some of these results are doubtful; see the notes after them.", "values": {"lines_allowed_by_symmetry": 30, "strongest_line_cm-1": 263, "strongest_line_percent_of_area": 29, "strongest_line_efficiency_1e-9_per_cm_per_sr": 5200, "total_efficiency_1e-9_per_cm_per_sr": 18000, "lines": [{"frequency_cm-1": 36, "symmetry": "Bg", "area_percent_of_strongest": null, "kinetic_energy_and_motion": "Bi 77%, In 20%"}, {"frequency_cm-1": 47, "symmetry": "Ag", "area_percent_of_strongest": null, "kinetic_energy_and_motion": "In 68%, Bi 20%"}, {"frequency_cm-1": 47, "symmetry": "Bg", "area_percent_of_strongest": null, "kinetic_energy_and_motion": "In 67%, Bi 17%, S 16%"}, {"frequency_cm-1": 49, "symmetry": "Ag", "area_percent_of_strongest": null, "kinetic_energy_and_motion": "Bi 48%, In 40%"}, {"frequency_cm-1": 58, "symmetry": "Ag", "area_percent_of_strongest": 42, "kinetic_energy_and_motion": "In 85%"}, {"frequency_cm-1": 71, "symmetry": "Bg", "area_percent_of_strongest": 2, "kinetic_energy_and_motion": "In 79%, S 17%"}, {"frequency_cm-1": 73, "symmetry": "Bg", "area_percent_of_strongest": 9, "kinetic_energy_and_motion": "In 85%"}, {"frequency_cm-1": 77, "symmetry": "Ag", "area_percent_of_strongest": 2, "kinetic_energy_and_motion": "In 66%, Bi 21%"}, {"frequency_cm-1": 100, "symmetry": "Ag", "area_percent_of_strongest": 29, "kinetic_energy_and_motion": "In 42%, Bi 33%, S 26%"}, {"frequency_cm-1": 103, "symmetry": "Ag", "area_percent_of_strongest": 8, "kinetic_energy_and_motion": "In 46%, Bi 39%"}, {"frequency_cm-1": 112, "symmetry": "Ag", "area_percent_of_strongest": 2, "kinetic_energy_and_motion": "S 44%, In 33%, Bi 22%"}, {"frequency_cm-1": 130, "symmetry": "Ag", "area_percent_of_strongest": 8, "kinetic_energy_and_motion": "In 68%, S 27%"}, {"frequency_cm-1": 158, "symmetry": "Bg", "area_percent_of_strongest": 4, "kinetic_energy_and_motion": "S 99%; stretches In–S and Bi–S"}, {"frequency_cm-1": 178, "symmetry": "Ag", "area_percent_of_strongest": 16, "kinetic_energy_and_motion": "S 73%, In 27%"}, {"frequency_cm-1": 191, "symmetry": "Bg", "area_percent_of_strongest": 1, "kinetic_energy_and_motion": "S 98%; stretches Bi–S and In–S"}, {"frequency_cm-1": 207, "symmetry": "Ag", "area_percent_of_strongest": 6, "kinetic_energy_and_motion": "S 71%, In 29%"}, {"frequency_cm-1": 211, "symmetry": "Ag", "area_percent_of_strongest": 16, "kinetic_energy_and_motion": "S 82%, In 16%"}, {"frequency_cm-1": 211, "symmetry": "Bg", "area_percent_of_strongest": 14, "kinetic_energy_and_motion": "S 96%; stretches Bi–S and In–S"}, {"frequency_cm-1": 225, "symmetry": "Ag", "area_percent_of_strongest": 22, "kinetic_energy_and_motion": "S 89%; stretches In–S"}, {"frequency_cm-1": 254, "symmetry": "Ag", "area_percent_of_strongest": 21, "kinetic_energy_and_motion": "S 91%; stretches In–S"}, {"frequency_cm-1": 255, "symmetry": "Bg", "area_percent_of_strongest": 1, "kinetic_energy_and_motion": "S 81%, In 19%; stretches In–S"}, {"frequency_cm-1": 263, "symmetry": "Ag", "area_percent_of_strongest": 100, "kinetic_energy_and_motion": "S 92%"}, {"frequency_cm-1": 266, "symmetry": "Bg", "area_percent_of_strongest": "<1", "kinetic_energy_and_motion": "S 86%; stretches In–S"}, {"frequency_cm-1": 271, "symmetry": "Ag", "area_percent_of_strongest": 7, "kinetic_energy_and_motion": "S 91%"}, {"frequency_cm-1": 279, "symmetry": "Bg", "area_percent_of_strongest": "<1", "kinetic_energy_and_motion": "S 90%; stretches In–S"}, {"frequency_cm-1": 288, "symmetry": "Ag", "area_percent_of_strongest": "<1", "kinetic_energy_and_motion": "S 90%; stretches In–S"}, {"frequency_cm-1": 290, "symmetry": "Ag", "area_percent_of_strongest": 7, "kinetic_energy_and_motion": "S 92%; stretches In–S"}, {"frequency_cm-1": 299, "symmetry": "Ag", "area_percent_of_strongest": 2, "kinetic_energy_and_motion": "S 86%; stretches In–S"}, {"frequency_cm-1": 308, "symmetry": "Ag", "area_percent_of_strongest": 11, "kinetic_energy_and_motion": "S 91%; stretches In–S"}, {"frequency_cm-1": 351, "symmetry": "Ag", "area_percent_of_strongest": 5, "kinetic_energy_and_motion": "S 91%; stretches In–S"}], "optical_modes_by_where_symmetry_allows_them": {"Raman": "20Ag + 10Bg", "infrared": "9Au + 18Bu"}, "mean_electronic_permittivity": 8.4}, "structure": {"cell": {"a": 10.711, "b": 3.869, "c": 12.47, "beta": 116.81}, "sites": [["Bi", "2e", 0.1004, 0.25, 0.4104], ["In", "2e", 0.2775, 0.25, 0.7884], ["In", "2e", 0.4703, 0.25, 0.3624], ["In", "2e", 0.8807, 0.25, 0.0341], ["S", "2e", 0.0267, 0.25, 0.763], ["S", "2e", 0.1518, 0.25, 0.1072], ["S", "2e", 0.4869, 0.25, 0.7484], ["S", "2e", 0.6606, 0.25, 0.5795], ["S", "2e", 0.664, 0.25, 0.0651], ["S", "2e", 0.8494, 0.25, 0.4053]], "relaxed_in": "r²SCAN+rVV10", "starting_structure": "a calculated one from the Alexandria database"}, "ground_state": {"method": "r²SCAN+rVV10", "program": "dft", "energy_above_hull_meV_per_atom": 25, "magnetic_order": "none"}, "notes_on_the_results": {"notes": ["Its lines under 50 cm⁻¹ aren't counted among the strongest, in the shares or in the efficiencies. They lie close to the laser's own line, and their areas go nearly as the inverse square of an unsure frequency. As calculated, and in percent of the strongest line above 50 cm⁻¹, those areas are 9 at 36, 7 at 47, 4 at 47 and 14 at 49 cm⁻¹.", "In the vibration at 263 cm⁻¹, with the largest move of an atom taken as 0.1 Å, the first-order changes of length include −0.05 to +0.07 Å for In–S (2.51 to 2.98 Å long, and changing most at 2.55) and −0.01 to +0.10 Å for Bi–S (2.66 to 3.16 Å long, and changing most at 2.66).", "For the three strongest lines above 50 cm⁻¹, the sites with at least 15% of the kinetic energy are: S6 (51%) and S4 (20%) in the Ag line at 263 cm⁻¹; In2 (65%) in the Ag line at 58 cm⁻¹; Bi (33%), In1 (24%) and S3 (16%) in the Ag line at 100 cm⁻¹. An element's sites are numbered in the structure's order.", "With a least direct gap of only 1.92 eV in r²SCAN+rVV10, the Raman strengths are rough, and in our test a gap of 1.2 eV gave ZnO the wrong strongest line. They grow fast as a gap narrows, so any error in the gap shows in them, and a laser of 2.33 eV that is near the real gap, or above it, gives other strengths, by resonance.", "In its harmonic spectrum, by frozen waves, a mode at Γ or on the zone's boundary is too soft, beside the calculation's noise, to be sure of its frequency or that it's real."]}, "run_times": {"this_property": ["r²SCAN+rVV10 finite-difference Γ-point phonons with their ground state (20 atoms, 40 k-points): 3.7 min on 16 vCPUs (AMD EPYC).", "r²SCAN DFPT permittivity and Born charges with their ground state (20 atoms, 40 k-points, further k-points of its own for the field's response): 84 s on 16 vCPUs (AMD EPYC).", "r²SCAN DFPT Raman tensors and χ⁽²⁾ with their ground state (20 atoms, 36 k-points, 108-point k-mesh for the density and further k-points of its own for the field's response): 4.8 min on 16 vCPUs (AMD EPYC).", "Together these used 2.6 vCPU-hours."]}}